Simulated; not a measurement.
{"formula": "NaTl3Mn2Br9", "space_group": "P-3m1", "property": "orbital make-up of the electronic states", "method": {"name": "r²SCAN+U+rVV10 (U = 1.7 eV on Mn), with Löwdin's projections of the states", "program": "our DFT code", "known_error": "In our tests on eleven compounds of Cr to Ni, VASP's U, which acts on other orbitals than our DFT code's, gave the d states 1 to 9 points more of the valence edge, in one made the lowest empty state another band's, and moved the d states' centre up by up to 0.4 eV and the anion's p down by up to 0.6 in the five where those were compared, while another choice of orbitals often changes a share by 10 to 60% of itself."}, "notes": ["Our DFT code projects the states on free atoms' orbitals, made orthogonal by Löwdin's method, and our own script averages over energy, so counts and shares are approximate.", "A shell's centre is the mean energy of the middle 80% of its filled states, over all its element's atoms, and its marks are the means around their 10% and 90% points. Its count includes its share of the bonds, so a formally empty shell has one too.", "Energies are from the Fermi level, and states are counted down to −12 eV, or −17 for Tl 6s, Tl 6p and Br 4p. A shell may have gaps between its marks, so its centre is a mean and needn't be a level. Weight in a distant band can pull a mark far out, and the centre too.", "The U lowers the filled states of the shell that it acts on and raises the empty ones, so these figures depend on its size.", "Densities of states are of both spins, and are converged to about 5%, except beside narrow peaks and in dips. Those at the Fermi level are averaged over about 0.1 eV, so beside a steep edge they take in its tail.", "The rest of the states lies in shells that aren't named, such as most elements' outer s, or in no orbital, as between the atoms. Most metals' empty p shells aren't projected on, so their neighbours' counts and shares take in part of that weight.", "These states are calculated without spin–orbit coupling, which would split Br 4p and Tl 6p.", "The remaining notes are on the crystal's structure and ground state.", "r²SCAN+U+rVV10 can choose the wrong magnetic order, or give one to a crystal that really has none."], "caution": "The crystal's structure or ground state is in some doubt; see the notes after the results.", "structure": {"cell": {"a": 7.455, "c": 9.208}, "sites": [["Na", "1a", 0, 0, 0], ["Tl", "1b", 0, 0, 0.5], ["Tl", "2d", "1/3", "2/3", 0.1372], ["Mn", "2d", "1/3", "2/3", 0.6654], ["Br", "3f", 0.5, 0, 0.5], ["Br", "6i", 0.1711, 0.8289, 0.8218]], "relaxed_in": "r²SCAN+U+rVV10 (U = 1.7 eV on Mn)", "starting_structure": "a calculated one from the Alexandria database"}, "values": {"filled_shells": {"Tl 6s": {"electrons_per_atom": 2.0, "centre_eV": -4.03, "lower_mark_eV": -4.8, "upper_mark_eV": -1.5}, "Tl 6p": {"electrons_per_atom": 0.7, "centre_eV": null, "lower_mark_eV": null, "upper_mark_eV": -1.3}, "Mn 3d": {"electrons_per_atom": 5.2, "centre_eV": -3.94, "lower_mark_eV": -4.9, "upper_mark_eV": -1.7}, "Br 4p": {"electrons_per_atom": 5.5, "centre_eV": -2.02, "lower_mark_eV": -4.1, "upper_mark_eV": -0.8}}, "states_at_the_fermi_level_per_eV_per_atom": 0.12, "mean_states_per_eV_per_atom_in_ranges_from_the_fermi_level": {"−1.5 to 0 eV": 1.02, "−0.3 to 0 eV": 0.092, "0 to 0.3 eV": 0.22, "0 to 1.5 eV": 0.044}, "shares_at_the_fermi_level_percent": {"Br 4p": 72, "Mn 3d": 26, "the rest": 2}, "states_at_the_fermi_level_per_eV_per_atom_of_its_element": {"Tl 6s": 0.0, "Tl 6p": 0.0, "Mn 3d": 0.24, "Br 4p": 0.15}}, "ground_state": {"method": "r²SCAN+U+rVV10", "program": "our DFT code", "energy_above_hull_meV_per_atom": 79, "magnetic_order": "ferromagnetic"}, "notes_on_the_results": {"notes": ["Part of Tl 6p lies far down, among the s bands, which pull its lower mark down to −14.5 eV, and can pull its centre too, which comes out at −4.08 eV, so neither is given as a value.", "Within 1.5 eV of the Fermi level the density of states, per eV and atom and averaged over about 0.1 eV, is highest (2.37) at −1.20 eV. It stays above half of that from −1.58 to −0.93 eV, which reaches beyond those 1.5 eV. Within 1.5 eV of the Fermi level it is lowest (0.000) at the upper end of that range.", "The remaining notes are on the crystal's structure and ground state.", "The crystal's relaxation moved far from the starting structure.", "The electrons with a U may settle in several states, and this is the lowest that a search found in this cell.", "The ground state's Fermi level lies about 0.3 eV below a gap of about 2.9 eV, with 1 hole between them for every 15 atoms.", "The crystal comes out as a metal with its U, which suits insulators: a U favours moments, and an order of charges or orbitals that would open a gap can be missed."]}, "run_times": {"this_property": ["Our DFT code, r²SCAN+U+rVV10 single point with density of states (15 atoms, 144 k-points, 700-point k-mesh for the density of states, spin-polarised): 82 s on 16 vCPUs (Intel Xeon)."]}}